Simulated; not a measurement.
{"formula": "ZrRhIrIn", "space_group": "F-43m", "property": "orbital make-up of the electronic states", "method": {"name": "r²SCAN, with Löwdin's projections of the states", "program": "our DFT code", "known_error": "In our tests on 61 crystals, our DFT code and VASP agreed within 0.05 eV on a centre and 1 point on a share nine times in ten, but another choice of orbitals often changes a share by 10 to 60% of itself, and typically moves a centre by 0.1 eV, or by 0.3 for an early metal's d and 0.7 for a metal's p."}, "notes": ["Our DFT code projects the states on free atoms' orbitals, made orthogonal by Löwdin's method, and our own script averages over energy, so counts and shares are approximate.", "A shell's centre is the mean energy of the middle 80% of its filled states, over all its element's atoms, and its marks are the means around their 10% and 90% points. Its count includes its share of the bonds, so a formally empty shell has one too.", "Energies are from the Fermi level, and states are counted down to −12 eV, or −17 for Zr 4d, In 5s and In 5p. A shell may have gaps between its marks, so its centre is a mean and needn't be a level. Weight in a distant band can pull a mark far out, and the centre too.", "Densities of states are of both spins, and are converged to about 5%, except beside narrow peaks and in dips. Those at the Fermi level are averaged over about 0.1 eV, so beside a steep edge they take in its tail.", "The rest of the states lies in shells that aren't named, such as most elements' outer s, or in no orbital, as between the atoms. Most metals' empty p shells aren't projected on, so their neighbours' counts and shares take in part of that weight.", "These states are calculated without spin–orbit coupling, which would split In 5p and Ir 5d.", "The remaining notes are on the crystal's structure and ground state.", "The magnetic orders were compared without spin–orbit coupling, which is strong on Rh, and can change which is lowest."], "caution": "The crystal's structure or ground state is in some doubt; see the notes after the results.", "values": {"filled_shells": {"Zr 4d": {"electrons_per_atom": 2.9, "centre_eV": -3.41, "lower_mark_eV": -6.0, "upper_mark_eV": -1.2}, "Rh 4d": {"electrons_per_atom": 8.4, "centre_eV": -2.92, "lower_mark_eV": -4.6, "upper_mark_eV": -1.5}, "Ir 5d": {"electrons_per_atom": 8.0, "centre_eV": -3.19, "lower_mark_eV": -4.8, "upper_mark_eV": -1.7}, "In 5s": {"electrons_per_atom": 1.1, "centre_eV": -7.11, "lower_mark_eV": -8.6, "upper_mark_eV": -2.3}, "In 5p": {"electrons_per_atom": 2.3, "centre_eV": -3.96, "lower_mark_eV": -6.0, "upper_mark_eV": -1.2}}, "states_at_the_fermi_level_per_eV_per_atom": 0.69, "mean_states_per_eV_per_atom_in_ranges_from_the_fermi_level": {"−1.5 to 0 eV": 0.33, "−0.3 to 0 eV": 0.51, "0 to 0.3 eV": 0.72, "0 to 1.5 eV": 0.59}, "shares_at_the_fermi_level_percent": {"Rh 4d": 40, "Ir 5d": 24, "Zr 4d": 16, "In 5p": 10, "In 5s": 1, "the rest": 8}, "states_at_the_fermi_level_per_eV_per_atom_of_its_element": {"Zr 4d": 0.45, "Rh 4d": 1.09, "Ir 5d": 0.67, "In 5s": 0.035, "In 5p": 0.28}}, "structure": {"cell": {"a": 6.492}, "sites": [["Zr", "4a", 0, 0, 0], ["Rh", "4c", 0.25, 0.25, 0.25], ["Ir", "4d", 0.75, 0.75, 0.75], ["In", "4b", 0.5, 0.5, 0.5]], "relaxed_in": "r²SCAN", "starting_structure": "a calculated one from the Alexandria database"}, "ground_state": {"method": "r²SCAN", "program": "our DFT code", "energy_above_hull_meV_per_atom": 39, "magnetic_order": "ferromagnetic", "kind_of_order_is_decided_in_this_method": false}, "notes_on_the_results": {"notes": ["Within 1.5 eV of the Fermi level the density of states, per eV and atom and averaged over about 0.1 eV, is highest (0.77) at the lower end of that range. Within 1.5 eV of the Fermi level it is lowest (0.074) at −0.75 eV.", "The remaining notes are on the crystal's structure and ground state.", "The crystal lies 39 meV per atom above another structure of this formula, one from Alexandria in space group I-4m2.", "The magnetic order is undecided, since the lowest states are too close to rank with confidence. DFT often gives a metal weak moments that the real one lacks, so this one's may not be real."]}, "run_times": {"this_property": ["Our DFT code, r²SCAN single point with density of states, 2 runs (4 atoms, 18×18×18 k-mesh for the density of states, spin-polarised): 47 s (10×10×10 k-mesh) and 81 s (14×14×14 k-mesh) on 4 vCPUs (AMD EPYC)."]}}